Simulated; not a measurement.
{"formula": "TiO2", "space_group": "P4_2/mnm", "property": "the electronic and static permittivities, Born charges and optical vibrations at Γ", "method": {"name": "the dielectric response, starting from the crystal as relaxed in PBE0", "program": "our DFT code", "run_in": "PBE0", "as_run": ["Our DFT code calculated the response to a field and the vibrations at Γ by perturbation theory in PBE0, for the relaxed crystal."], "by_quantity": ["birefringence: PBE0, of the electrons alone, at long wavelengths; in size", "refractive index: PBE0, of the electrons alone, at long wavelengths"], "in_general": "Perturbation theory gives the electronic permittivity and, except in most magnets, the Born charges. Where it can't take the ground state's functional, another stands in. Harmonic vibrations give the ions' part. Against measurements, r²SCAN's electronic permittivity was typically 5% off (HSE06's 2%), at worst 31% high or 66% low, and the top frequency 3%. Across 120 crystals, r²SCAN's static permittivity was typically 4% off below 20, and 21% above. Our DFT code gives the electrons' response and force constants. A repeat uses VASP. Our own scripts take slopes where runs give only forces or Berry phases, impose symmetry and sum rules, find the modes, and apply Gonze and Lee's formulas."}, "notes": ["Our DFT code calculated the response to a field and the vibrations at Γ by perturbation theory in PBE0, for the relaxed crystal."], "caution": "Some of these results are doubtful; see the notes after them.", "structure": {"cell": {"a": 4.579, "c": 2.944}, "sites": [["Ti", "2a", 0, 0, 0], ["O", "4f", 0.3053, 0.3053, 0]], "relaxed_in": "PBE0", "starting_structure": "a measured one from the Crystallography Open Database"}, "values": {"electronic_permittivity": 5.96, "static_permittivity": null, "refractive_index": 2.442, "birefringence": 0.214, "lowest_optical_vibration_at_Γ_in_cm⁻¹": 71, "highest_vibration_at_Γ_without_the_longitudinal_shift_in_cm⁻¹": 831, "highest_vibration_at_Γ_with_the_longitudinal_shift_in_cm⁻¹": 831}, "notes_on_the_results": {"notes": ["Electronic permittivity ε∞, with the ions held: 5.61 in the plane of a and b and 6.67 along c, with a mean of 5.96. Well below the gap and above the vibrations, the mean gives a refractive index of 2.442, and the birefringence is 0.214, with the higher index for a field along c.", "Born charges in e, as means over directions: Ti +6.36 (principal values +5.04, +6.79 and +7.25), O −3.18 (principal values −4.60, −3.62 and −1.32).", "The static permittivity is too unsure to count as a result. It rests on a polar vibration so soft, at 80 cm⁻¹, that a small error in the forces would change it by more than a fifth. As calculated, the static permittivity would be 408 in the plane of a and b and 693 along c, with a mean of 503. The polar vibrations' mean frequency, weighted by what each adds and taken over inverse squares, is only roughly 83 cm⁻¹.", "Optical vibrations at Γ, without the longitudinal shift, in cm⁻¹: 71, 80*, 85* (×2), 158, 379* (×2), 395, 447, 461 (×2), 510* (×2), 606, 831. Those marked * are infrared-active. The lowest one's kinetic energy is 100% Ti, and the highest one's 100% O. With the field that a long polar wave brings, the polar vibrations reach 826 cm⁻¹ at most, so the highest frequency is still the 831 of one that isn't polar."], "on_the_method": {"caveats": ["The static permittivity is too unsure to count as a result. It rests on a polar vibration so soft, at 80 cm⁻¹, that a small error in the forces would change it by more than a fifth."]}}, "run_times": {"this_calculation": ["Our DFT code, PBE0 DFPT Γ-point phonons with their ground state (6 atoms, 250 k-points): 2.5 min on 16 vCPUs (AMD EPYC).", "Our DFT code, PBE0 single point (6 atoms, 72 k-points): 6 s on 16 vCPUs (Intel Xeon).", "Our DFT code, PBE0 DFPT permittivity and Born charges with their ground state, 2 runs (6 atoms): 81 s (250 k-points) and 2.3 min (72 k-points) on 16 vCPUs.", "Together these used 99 vCPU-minutes."]}}